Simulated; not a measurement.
{"formula": "NpV2PoO8", "space_group": "Cm", "property": "Bader charges", "method": {"name": "r²SCAN+U (U = 1 eV on Np and 1 eV on V), with Bader's analysis of the density", "program": "our DFT code", "known_error": "In our tests on over 100 crystals, our DFT code's and VASP's mean charges of an element differed by 0.01 e in the median, and by about 0.3 e at most, in perchlorates, where our DFT code's match a calculation with all the electrons."}, "notes": ["Sites are numbered by element in the order of the structure's list, and are given only where an element's atoms differ by 0.05 e or more.", "A Bader charge is not an oxidation state: in a salt it's usually smaller, and in an alloy it also counts how the atoms share the space.", "Our own script averages the atoms' charges, and gives any maximum of the density on a bond between two like atoms of a non-metal or metalloid to those atoms.", "The values leave out spin–orbit coupling.", "The remaining notes are on the crystal's structure and ground state.", "The crystal's structure is within 0.1 Å of space group Imm2.", "One compound that might be among its lowest competing phases, V₂Po₄O₉ (structure by analogy, space group Pnma, with 120 atoms in its primitive cell), went uncalculated, so the energy above the hull may be too low.", "Nearly all the compounds of Po from which the hull is built are copies of like elements' compounds, so a missing competing phase is likelier than usual.", "The ground state's moments on neptunium are the spins alone, without the orbital moments that spin–orbit coupling brings. The real moments on neptunium, and their order, may be quite different, or they may vanish.", "The ground state's two gaps alone don't show whether spin–orbit coupling has inverted the bands.", "Without spin–orbit coupling, the gap in r²SCAN+U of a compound of Pb, Bi or Po can be far wider than the real one, as it is in PbTe and Bi₂Te₃.", "With spin–orbit coupling a gap in r²SCAN+U is usually too narrow, unless the bands are inverted, so it needn't be nearer the real one than the gap without.", "r²SCAN+U can choose the wrong magnetic order, or give one to a crystal that really has none.", "With a U, an order of the d orbitals can distort a crystal far more than it really does."], "values": {"mean_charges_e": {"Np": 2.36, "V": 2.16, "Po": 2.52, "O": -1.15}, "charges_of_unlike_sites_e": {"V1": 2.24, "V2": 2.08, "O1": -1.15, "O2": -1.14, "O3": -1.16, "O4": -1.14, "O5": -1.22, "O6": -1.09}, "mean_basin_volumes_Å3": {"Np": 17.3, "V": 8.4, "Po": 15.4, "O": 15.3}}, "structure": {"cell": {"a": 9.749, "b": 7.282, "c": 6.521, "beta": 131.98}, "sites": [["Np", "2a", 0, 0, 0], ["V", "2a", 0.0055, 0, 0.5073], ["V", "2a", 0.5015, 0, 0.268], ["Po", "2a", 0.5016, 0, 0.7909], ["O", "2a", 0.191, 0, 0.5191], ["O", "2a", 0.311, 0, 0.2296], ["O", "2a", 0.692, 0, 0.6133], ["O", "2a", 0.8199, 0, 0.1508], ["O", "4b", 0.0023, 0.3275, 0.0521], ["O", "4b", 0.0046, 0.1807, 0.6718]], "relaxed_in": "r²SCAN+U (U = 1 eV on Np and 1 eV on V)", "starting_structure": "a calculated one, made by putting other elements into a structure from the Materials Project or the Crystallography Open Database, with its cell estimated from like compounds, by learned potentials and a fit to DFT's volumes"}, "ground_state": {"method": "r²SCAN+U", "program": "our DFT code", "energy_above_hull_meV_per_atom": 83, "magnetic_order": "ferromagnetic"}, "notes_on_the_results": {"notes": ["The remaining notes are on the crystal's structure and ground state.", "The crystal's relaxation began in space group I-4m2 with 12 atoms in the primitive cell, and didn't keep that symmetry."]}, "run_times": {"this_property": ["Our DFT code, r²SCAN+U single point with Bader charges (12 atoms, 6×6×6 k-mesh, spin-polarised): 59 s on 16 vCPUs (Intel Xeon)."]}}